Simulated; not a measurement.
{"formula": "Bi10Mo3O24", "space_group": "C2", "property": "surface energy and band edges", "of": {"face": "(3 1 -1)", "terminations": ["BiO2, with O at 0.16 Å and BiO at 0.26 Å beneath it as cut", "O, with Bi at 0.48 Å beneath it as cut"]}, "method": {"name": "r²SCAN on a slab", "program": "dft"}, "notes": ["The slab's two sides differ, so its energy and stress are their means, and any pair of numbers is in the order of the terminations.", "The slab is bare and stoichiometric. A learned potential (PET-OMat) chose its cut.", "The values leave out spin–orbit coupling.", "The remaining notes are on the crystal's structure and ground state.", "With spin–orbit coupling a gap in r²SCAN is usually too narrow, so it needn't be nearer the real one than the gap without."], "caution": "Some of these results are doubtful; see the notes after them.", "values": {"mean_surface_energy_J_per_m2": null, "ionisation_energy_eV": null, "electron_affinity_eV": null}, "structure": {"cell": {"a": 23.734, "b": 5.658, "c": 8.729, "beta": 95.89}, "sites": [["Bi", "4c", 0.0367, 0.0003, 0.324], ["Bi", "4c", 0.0759, 0.5, 0.5907], ["Bi", "4c", 0.1483, 0.4789, 0.2475], ["Bi", "4c", 0.1929, 0.9182, 0.5458], ["Bi", "4c", 0.2397, 0.4764, 0.8126], ["Mo", "2a", 0, 0.5169, 0], ["Mo", "4c", 0.1265, 0.9575, 0.9251], ["O", "2b", 0, 0.2047, 0.5], ["O", "2b", 0, 0.7186, 0.5], ["O", "4c", 0.0102, 0.3472, 0.8353], ["O", "4c", 0.06, 0.6987, 0.0512], ["O", "4c", 0.0757, 0.892, 0.7666], ["O", "4c", 0.1029, 0.2669, 0.405], ["O", "4c", 0.1086, 0.1364, 0.0813], ["O", "4c", 0.1084, 0.7557, 0.4247], ["O", "4c", 0.171, 0.7153, 0.9892], ["O", "4c", 0.1757, 0.1386, 0.8372], ["O", "4c", 0.1757, 0.5725, 0.6438], ["O", "4c", 0.222, 0.7493, 0.3478], ["O", "4c", 0.2231, 0.2642, 0.313]], "relaxed_in": "r²SCAN", "starting_structure": "a calculated one from the Materials Project", "slab": {"atoms": 185, "thickness_A": 20.8, "surface_cell": {"a": 10.4, "b": 14.27, "gamma": 70.5}}}, "ground_state": {"method": "r²SCAN", "program": "dft", "energy_above_hull_meV_per_atom": 0, "magnetic_order": "none"}, "notes_on_the_results": {"notes": ["As cut, the slab has an electric field inside, from a polar cut or from charge that passes between its sides, and it wasn't relaxed. Another termination of this face needn't have one. Such a field tilts a slab's levels, and makes its energy depend on its thickness. So its figures are unreliable, and none is given as a value.", "The cut breaks 6.4 Bi–O (2.17 to 2.59 Å) and 0.7 Mo–O (2.49 Å) bonds per nm², besides 7.9 Bi–O (2.70 to 3.03 Å) contacts, for the two new faces together.", "The remaining notes are on the crystal's structure and ground state.", "The ground state's band edges weren't searched for again with spin–orbit coupling, so its gap with that may be too wide.", "Without spin–orbit coupling, a wide gap in r²SCAN of an oxide of Bi is typically within about 10% of the measured edge of absorption."], "on_the_method": {"known_error": "None applies, since it gives no value."}}, "run_times": {"this_property": ["The learned potential PET-OMat, first guess at the structure, which DFT may not use (37 atoms): 12 s on 4 vCPUs (AMD EPYC).", "The learned potential PET-OMat, screening and relaxations of candidate slabs, 7 runs: from 11 s (at most 128 atoms) to 12 min (at most 128 atoms, 12 faces) on 16 vCPUs (AMD EPYC), summing to 35 min.", "r²SCAN single point, 19 runs: from 15 s (37 atoms, 6 k-points, cell with vacuum) to 10 min (111 atoms, 50 k-points, cell with vacuum) on 16 vCPUs, summing to 51 min.", "r²SCAN single point (222 atoms, 16 k-points, cell with vacuum): 12 min on 32 vCPUs (AMD EPYC).", "r²SCAN relaxation in a fixed cell, 2 runs (6 k-points, cell with vacuum): 35 s (37 atoms, 9 steps) and 61 s (74 atoms, 8 steps) on 16 vCPUs.", "r²SCAN single point with band energies (74 atoms, 12 k-points, bands at 29 k-points, cell with vacuum): 1.9 min on 16 vCPUs (AMD EPYC).", "r²SCAN single point with band energies, 2 runs (37 atoms, 15 k-points, bands at 1 k-point): 37 s each on 4 vCPUs (Intel Xeon).", "HSE06 single point with band energies (37 atoms, 15 k-points, bands at 4 k-points): 1.7 min on 16 vCPUs (AMD EPYC).", "HSE06 single point (37 atoms, 6 k-points, cell with vacuum): 13 min on 16 vCPUs (AMD EPYC).", "Together these used 34 vCPU-hours.", "These runs were for 6 cuts of its faces together."]}}